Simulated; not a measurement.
{"subject": "A step of wet etching: the Si–H bond of SiHF₂–H, attacked in water by OH⁻, with 3 further water molecules", "context": "The molecule can be a dissolved product of etching. The etchant is met in TMAH, KOH and ammonia baths. Clusters and etchants are crossed systematically, so this needn't be a workable etch, and one step's rate isn't a film's etch rate.", "cluster_smiles": "F[SiH:1](F)[H:2]", "etchant_smiles": "[OH-:3]", "numbered_atoms": "1 is the centre, 2 leaves it, and 3 or an atom like it attacks. Protons on N, O, S and halogens are free to move, so the names are of the starting forms.", "total_charge": -1, "method": {"search": "A learned potential (OrbMol-v2), with a correction for the solvent that we fitted to DFT, searched at random for the complexes, intermediates and saddles, with protons passing directly or by way of the other molecules. It kept only paths on which the named etchant breaks the named bond, though a water may bind the centre too, and which leave the cluster's other bonds whole. So an attack by another of the molecules, on another bond or on a capping group may be faster. Most of that search ran on a quicker network that we taught to copy the potential, which then refined the lowest. All structures are closed shells, so no path by way of radicals, or of the solid's own electrons and holes, was searched.", "structures_and_vibrations": "B3LYP-D4 in PySCF, in a C-PCM continuum of water with SMD's radii (but at least 2 Å for metals), then converged the lowest candidates, followed each saddle downhill to both its ends by relaxations in short steps, and gave the vibrations, by differences of its forces. Its basis is def2-SVP on H to F, and def2-TZVP on heavier atoms without the main groups' f functions, with diffuse functions on N, chalcogens and halogens. Every structure, vibration and energy here is from DFT or beyond. ", "energies": "Final energies are single points by PySCF, in the def2-TZVPD basis with density fitting, in SMD's continuum of water at 25 °C, with SMD18's radii for Br and I and at least 2 Å for each metal. Elements past Kr have def2's scalar-relativistic core potentials, and there is no other relativity, no spin–orbit coupling and no counterpoise correction. The second continuum is C-PCM, with 1.2 times the van der Waals radii (1.32 Å for H, and at least 2.4 Å for metals) and no surface tensions. The values in a vacuum are on the same structures. There most ions with two or more negative charges don't bind their last electrons, which only the basis holds in. CCSD(T) is a composite estimate of its basis limit in a vacuum, with ωB97M-V's solvation energy added: Hartree–Fock in quadruple zeta, MP2's correlation extrapolated from triple and quadruple zeta (both by PySCF), and Psi4's DLPNO-CCSD(T) less its local MP2 in triple zeta, with its normal cut-offs, but for a tight one on pairs and looser ones on triples. The bases are jun-cc-pV(n+d)Z for H, B to F and Al to Cl, cc-pwCVnZ for the d block, and aug-cc-pwCVnZ less its highest diffuse shell for the heavier p block, with core potentials from Cu on. The d block's outer cores and the heavier p block's d shells are correlated, and other cores are frozen. On 14 small reactions of ours, the local approximation was 0.014 eV (0.6% of their mean size) from canonical CCSD(T) on average, and at most 0.04 eV (3%), and bound every complex a little too weakly.", "charges_and_bond_orders": "Charges, Wiberg's bond orders (both in intrinsic atomic orbitals) and frontier levels are ωB97M-V's in SMD. Atoms are numbered by their lines in that point's own structure, and angles are in degrees.", "free_energies": "A free energy adds to each method's energy the zero-point and thermal terms of a rigid rotor and harmonic oscillator, with Grimme's free-rotor entropy for soft modes, at 1 mol/L. Each state is the lowest arrangement that was found for it, with no symmetry number or entropy of conformers, so values are for one bond. Changes of conformer and of hydrogen bonds, the moves of protons away from an intermediate's centre or within the reactants' and products' complexes, and a metal's uptake of water are all taken to be fast.", "barriers_and_rates": "The barrier is the largest rise in free energy along the path, from the separate reactants, their complex, or any intermediate that is reached before that rise's top. B3LYP-D4, with estimated thermal terms, judges which minima off the path are so reached. But where such a minimum seemed deep enough to raise the barrier, and its way in lay within about 30 kJ/mol of that top, ωB97M-V at 25 °C settles it for all methods. Every method's barrier is along the path that is lowest by ωB97M-V, which needn't be its own lowest. Rates are Eyring's, with no tunnelling or recrossing. The continuum is that of pure water at 25 °C at every temperature, which is a rough stand-in for a hot or concentrated bath, and its own entropy is counted in the energy. Bringing molecules together costs a gas's entropy here, so a barrier from the separate reactants probably grows too fast with temperature, by roughly 15 kJ/mol in 100 K, and these rates give no reliable activation energy."}, "known_errors": "These calculations missed their check against measurements, in every method. On 31 measured rates of molecules in water, ωB97M-V's barriers are 13 kJ/mol (17%) off on average, which is over a hundredfold in rate. It orders 49 of 53 clearly different pairs of molecules' rates rightly, but its differences are about as far off as the measured ones are large. Against 19 etch rates of Si, Ge and their compounds, each taken as one site's barrier, it's 27 kJ/mol (30%) off, and orders only 16 of 21 clear pairs rightly, so it doesn't predict selectivities. Its 22 activation energies are 30 kJ/mol (51%) too low on average. No molecule tested an oxidation, fluoride's attack on Si, or any bond of Si or Ge but Si–O, and nothing tested HfO₂, ZrO₂, a low-k film or any III–V compound but AlN. For Si–Si and Si–H bonds, ωB97M-V's barriers are 4 kJ/mol (5%) off on average against five etch rates of silicon, in baths with no oxidant. Water's own path also runs in such a bath, so a barrier above water's doesn't mean that this etchant slows the step. In our own tests, three new searches in place of the one, with an earlier and less thorough way of following them up, moved 102 barriers by 4 kJ/mol (6%) on average, 13 of them by over 10, and by at most 26. Converging and vibrating the structures again in a triple-zeta basis on every atom moved 21 smaller cases' barriers by 1.2 kJ/mol (1.4%) on average, and by at most 4. The forces leave out the grid's response. Adding it, on a finer grid, moved 34 structures' free energies by 0.3 kJ/mol on average (0.4% of a typical barrier), and by at most 3.", "separate_reactants": {"about": "The zero of every level is the cluster alone at 1 mol/L, and the etchant together with its waters at 1 mol/L, each in the continuum.", "cluster": {"centre": "Si2", "centre's_charge": 1.54, "centre's_neighbours": [{"atoms": "Si2–H4", "group": "H, which leaves", "length_ang": 1.468, "bond_order": 0.89, "charge": -0.19}, {"atoms": "Si2–F1", "group": "F", "length_ang": 1.61, "bond_order": 0.64, "charge": -0.59, "hydrogen_bonds_accepted": 0, "angle_from_the_leaving_atom": 108}, {"atoms": "Si2–F3", "group": "F", "length_ang": 1.611, "bond_order": 0.64, "charge": -0.59, "hydrogen_bonds_accepted": 0, "angle_from_the_leaving_atom": 108}, {"atoms": "Si2–H5", "group": "H", "length_ang": 1.468, "bond_order": 0.89, "charge": -0.19, "angle_from_the_leaving_atom": 117}], "highest_filled_eV": -12.052, "lowest_empty_eV": 1.12}, "etchant_with_its_waters": {"molecules": "OH⁻ + 3 H₂O", "highest_filled_eV": -9.85}}, "mechanism": "associative: the centre takes a new group, and the bond breaks afterwards", "lowest_path_found": [{"point": "the reactants' complex", "molecules": "SiH₂F₂ + OH⁻ + 3 H₂O", "free_energy_at_25_C_kJ_per_mol": {"ωB97M-V": 29.5, "PBE0-D3(BJ)": 32.9, "r²SCAN-D4": 28.4, "LC-ωPBE-D3(BJ)": 32.5, "CCSD(T)": 32.1, "ωB97M-V in C-PCM": 33.1}, "energy_without_thermal_terms_by_ωB97M-V_kJ_per_mol": -19.5, "centre": "Si2", "centre's_charge": 1.5, "centre's_neighbours": [{"atoms": "Si2–H4", "group": "H, which leaves", "length_ang": 1.462, "bond_order": 0.89, "charge": -0.19}, {"atoms": "Si2–F1", "group": "F", "length_ang": 1.621, "bond_order": 0.62, "charge": -0.59, "hydrogen_bonds_accepted": 0, "angle_from_the_leaving_atom": 106}, {"atoms": "Si2–F3", "group": "F", "length_ang": 1.612, "bond_order": 0.63, "charge": -0.58, "hydrogen_bonds_accepted": 0, "angle_from_the_leaving_atom": 110}, {"atoms": "Si2–H9", "group": "H", "length_ang": 1.462, "bond_order": 0.89, "charge": -0.18, "angle_from_the_leaving_atom": 120}]}, {"point": "held point 1", "what": "No lower saddle was found for this part, in which Si2–O5 forms and H15 moves from O5 to O8. In its place this is the structure relaxed with Si2–O5 held apart, from which DFT falls to the bonded side when it's let go.", "force_left_on_that_bond_eV_per_ang": 0.11, "free_energy_at_25_C_kJ_per_mol": {"ωB97M-V": 32.0, "PBE0-D3(BJ)": 32.5, "r²SCAN-D4": 30.3, "LC-ωPBE-D3(BJ)": 34.0, "CCSD(T)": 33.6, "ωB97M-V in C-PCM": 34.7}, "energy_without_thermal_terms_by_ωB97M-V_kJ_per_mol": -16.6, "centre": "Si2", "centre's_charge": 1.51, "centre's_neighbours": [{"atoms": "Si2–H4", "group": "H, which leaves", "length_ang": 1.467, "bond_order": 0.89, "charge": -0.18}, {"atoms": "Si2–F1", "group": "F", "length_ang": 1.614, "bond_order": 0.63, "charge": -0.59, "hydrogen_bonds_accepted": 0, "angle_from_the_leaving_atom": 108}, {"atoms": "Si2–F3", "group": "F", "length_ang": 1.614, "bond_order": 0.63, "charge": -0.58, "hydrogen_bonds_accepted": 0, "angle_from_the_leaving_atom": 109}, {"atoms": "Si2–O5", "group": "OH₂", "length_ang": 3.366, "bond_order": 0.04, "charge": -0.88, "hydrogen_bonds_accepted": 0, "angle_from_the_leaving_atom": 73}, {"atoms": "Si2–H9", "group": "H", "length_ang": 1.464, "bond_order": 0.89, "charge": -0.18, "angle_from_the_leaving_atom": 118}]}, {"point": "intermediate 1", "what": "an adduct", "molecules": "SiH₃OF₂⁻ + 3 H₂O", "free_energy_at_25_C_kJ_per_mol": {"ωB97M-V": -61.3, "PBE0-D3(BJ)": -55.2, "r²SCAN-D4": -56.7, "LC-ωPBE-D3(BJ)": -58.3, "CCSD(T)": -56.9, "ωB97M-V in C-PCM": -66.6}, "energy_without_thermal_terms_by_ωB97M-V_kJ_per_mol": -128.5, "centre": "Si2", "centre's_charge": 1.46, "centre's_neighbours": [{"atoms": "Si2–H4", "group": "H, which leaves", "length_ang": 1.485, "bond_order": 0.84, "charge": -0.26}, {"atoms": "Si2–F1", "group": "F", "length_ang": 1.764, "bond_order": 0.43, "charge": -0.65, "hydrogen_bonds_accepted": 1, "angle_from_the_leaving_atom": 90}, {"atoms": "Si2–F3", "group": "F", "length_ang": 1.749, "bond_order": 0.46, "charge": -0.69, "hydrogen_bonds_accepted": 0, "angle_from_the_leaving_atom": 91}, {"atoms": "Si2–O5", "group": "OH", "length_ang": 1.696, "bond_order": 0.67, "charge": -0.88, "hydrogen_bonds_accepted": 1, "angle_from_the_leaving_atom": 119}, {"atoms": "Si2–H9", "group": "H", "length_ang": 1.485, "bond_order": 0.84, "charge": -0.26, "angle_from_the_leaving_atom": 123}]}, {"point": "saddle 1", "what": "Between the two ends of its descents, Si2–H4 breaks.", "unstable_mode_per_cm": "270i", "that_mode_mostly_changes": ["Si2–H4"], "free_energy_at_25_C_kJ_per_mol": {"ωB97M-V": 17.5, "PBE0-D3(BJ)": 16.2, "r²SCAN-D4": 6.5, "LC-ωPBE-D3(BJ)": 26.3, "CCSD(T)": 27.8, "ωB97M-V in C-PCM": 9.7}, "energy_without_thermal_terms_by_ωB97M-V_kJ_per_mol": -41.1, "centre": "Si2", "centre's_charge": 1.74, "centre's_neighbours": [{"atoms": "Si2–H4", "group": "H, which leaves", "length_ang": 2.67, "bond_order": 0.13, "charge": -0.56}, {"atoms": "Si2–F1", "group": "F", "length_ang": 1.614, "bond_order": 0.61, "charge": -0.59, "hydrogen_bonds_accepted": 0, "angle_from_the_leaving_atom": 78}, {"atoms": "Si2–F3", "group": "F", "length_ang": 1.627, "bond_order": 0.59, "charge": -0.61, "hydrogen_bonds_accepted": 0, "angle_from_the_leaving_atom": 174}, {"atoms": "Si2–O5", "group": "OH", "length_ang": 1.61, "bond_order": 0.83, "charge": -0.94, "hydrogen_bonds_accepted": 0, "angle_from_the_leaving_atom": 83}, {"atoms": "Si2–H9", "group": "H", "length_ang": 1.457, "bond_order": 0.84, "charge": -0.21, "angle_from_the_leaving_atom": 72}]}, {"point": "intermediate 2", "what": "an intermediate with the bond broken and a new group on the centre", "molecules": "SiH₂OF₂ + H⁻ + 3 H₂O", "free_energy_at_25_C_kJ_per_mol": {"ωB97M-V": 11.4, "PBE0-D3(BJ)": 9.2, "r²SCAN-D4": -1.0, "LC-ωPBE-D3(BJ)": 19.8, "CCSD(T)": 21.8, "ωB97M-V in C-PCM": 1.6}, "energy_without_thermal_terms_by_ωB97M-V_kJ_per_mol": -43.1, "centre": "Si2", "centre's_charge": 1.8, "centre's_neighbours": [{"atoms": "Si2–H4", "group": "H, which leaves", "length_ang": 3.776, "bond_order": 0, "charge": -0.64}, {"atoms": "Si2–F1", "group": "F", "length_ang": 1.615, "bond_order": 0.61, "charge": -0.58, "hydrogen_bonds_accepted": 0, "angle_from_the_leaving_atom": 78}, {"atoms": "Si2–F3", "group": "F", "length_ang": 1.609, "bond_order": 0.63, "charge": -0.59, "hydrogen_bonds_accepted": 0, "angle_from_the_leaving_atom": 176}, {"atoms": "Si2–O8", "group": "OH", "length_ang": 1.596, "bond_order": 0.86, "charge": -0.95, "hydrogen_bonds_accepted": 0, "angle_from_the_leaving_atom": 75}, {"atoms": "Si2–H9", "group": "H", "length_ang": 1.461, "bond_order": 0.84, "charge": -0.22, "angle_from_the_leaving_atom": 68}]}, {"point": "held point 2", "what": "No lower saddle was found for this part, in which Si2–O8 forms and H16 moves from O8 to H4. In its place this is the structure relaxed with Si2–O8 held apart, from which DFT falls to the bonded side when it's let go.", "force_left_on_that_bond_eV_per_ang": 0.0, "free_energy_at_25_C_kJ_per_mol": {"ωB97M-V": 11.8, "PBE0-D3(BJ)": 9.5, "r²SCAN-D4": 0.1, "LC-ωPBE-D3(BJ)": 18.7, "CCSD(T)": 20.6, "ωB97M-V in C-PCM": 7.4}, "energy_without_thermal_terms_by_ωB97M-V_kJ_per_mol": -40.4, "centre": "Si2", "centre's_charge": 1.8, "centre's_neighbours": [{"atoms": "Si2–H4", "group": "H, which leaves", "length_ang": 4.461, "bond_order": 0, "charge": -0.55}, {"atoms": "Si2–F1", "group": "F", "length_ang": 1.616, "bond_order": 0.61, "charge": -0.58, "hydrogen_bonds_accepted": 1, "angle_from_the_leaving_atom": 68}, {"atoms": "Si2–F3", "group": "F", "length_ang": 1.611, "bond_order": 0.62, "charge": -0.59, "hydrogen_bonds_accepted": 0, "angle_from_the_leaving_atom": 157}, {"atoms": "Si2–O5", "group": "OH", "length_ang": 1.594, "bond_order": 0.86, "charge": -0.95, "hydrogen_bonds_accepted": 0, "angle_from_the_leaving_atom": 62}, {"atoms": "Si2–O8", "group": "OH₂", "length_ang": 3.37, "bond_order": 0, "charge": -0.84, "hydrogen_bonds_accepted": 0, "angle_from_the_leaving_atom": 34}, {"atoms": "Si2–H9", "group": "H", "length_ang": 1.459, "bond_order": 0.85, "charge": -0.21, "angle_from_the_leaving_atom": 95}]}, {"point": "the products' complex", "molecules": "SiH₃O₂F₂⁻ + H₂ + 2 H₂O", "free_energy_at_25_C_kJ_per_mol": {"ωB97M-V": -152.0, "PBE0-D3(BJ)": -136.2, "r²SCAN-D4": -150.9, "LC-ωPBE-D3(BJ)": -145.0, "CCSD(T)": -149.4, "ωB97M-V in C-PCM": -162.1}, "energy_without_thermal_terms_by_ωB97M-V_kJ_per_mol": -197.4, "centre": "Si2", "centre's_charge": 1.71, "centre's_neighbours": [{"atoms": "Si2–H4", "group": "H₂, which leaves", "length_ang": 3.472, "bond_order": 0, "charge": -0.0}, {"atoms": "Si2–F1", "group": "F", "length_ang": 1.75, "bond_order": 0.46, "charge": -0.68, "hydrogen_bonds_accepted": 0}, {"atoms": "Si2–F3", "group": "F", "length_ang": 1.714, "bond_order": 0.47, "charge": -0.67, "hydrogen_bonds_accepted": 0}, {"atoms": "Si2–O5", "group": "OH", "length_ang": 1.689, "bond_order": 0.68, "charge": -0.89, "hydrogen_bonds_accepted": 1}, {"atoms": "Si2–O7", "group": "OH", "length_ang": 1.692, "bond_order": 0.67, "charge": -0.89, "hydrogen_bonds_accepted": 1}, {"atoms": "Si2–H9", "group": "H", "length_ang": 1.48, "bond_order": 0.81, "charge": -0.26}], "imaginary_modes_counted_as_real_per_cm": ["3i"]}], "barrier": {"at_25_C_kJ_per_mol": {"ωB97M-V": 78.8, "PBE0-D3(BJ)": 71.4, "r²SCAN-D4": 63.2, "LC-ωPBE-D3(BJ)": 84.5, "CCSD(T)": 84.6, "ωB97M-V in C-PCM": 76.3}, "range_over_the_methods_kJ_per_mol": 21.4, "that_range_as_percent_of_ωB97M-V's_barrier": 27, "by_ωB97M-V_it_runs": "from intermediate 1 to saddle 1", "its_parts_by_ωB97M-V_kJ_per_mol": {"energy_in_a_vacuum": 70.1, "the_continuum": 17.3, "zero_point_energy": -12.7, "thermal_enthalpy": -3.8, "minus_T_times_entropy": 7.9}, "the_same_rise_by_the_structures'_B3LYP-D4_kJ_per_mol": 90.8}, "rates": [{"celsius": 25, "barrier_by_ωB97M-V_kJ_per_mol": 78.8, "log10_of_the_rate_per_second_with_1_mol_per_L_of_etchant": {"ωB97M-V": -1.0, "PBE0-D3(BJ)": 0.3, "r²SCAN-D4": 1.7, "LC-ωPBE-D3(BJ)": -2.0, "CCSD(T)": -2.0, "ωB97M-V in C-PCM": -0.6}}, {"celsius": 80, "barrier_by_ωB97M-V_kJ_per_mol": 80.0, "log10_of_the_rate_per_second_with_1_mol_per_L_of_etchant": {"ωB97M-V": 1.0, "PBE0-D3(BJ)": 2.1, "r²SCAN-D4": 3.3, "LC-ωPBE-D3(BJ)": 0.2, "CCSD(T)": 0.2, "ωB97M-V in C-PCM": 1.4}}], "another_path": {"mechanism": "associative: the centre takes a new group, and the bond breaks afterwards", "points": ["the reactants' complex", "held point 1", "intermediate 1", {"point": "saddle 2", "what": "Between the two ends of its descents, Si2–H4 breaks, H10 moves from O5 to O8, H13 moves from O7 to H4 and H15 moves from O8 to O7.", "unstable_mode_per_cm": "665i", "that_mode_mostly_changes": ["O7–H13", "H4–H13"], "free_energy_at_25_C_kJ_per_mol": {"ωB97M-V": 28.5, "PBE0-D3(BJ)": 21.4, "r²SCAN-D4": 6.1, "LC-ωPBE-D3(BJ)": 33.3, "CCSD(T)": 36.7, "ωB97M-V in C-PCM": 21.7}, "energy_without_thermal_terms_by_ωB97M-V_kJ_per_mol": -29.9, "centre": "Si2", "centre's_charge": 1.69, "centre's_neighbours": [{"atoms": "Si2–H4", "group": "H₂, which leaves", "length_ang": 1.995, "bond_order": 0.23, "charge": -0.28}, {"atoms": "Si2–F1", "group": "F", "length_ang": 1.631, "bond_order": 0.59, "charge": -0.59, "hydrogen_bonds_accepted": 1, "angle_from_the_leaving_atom": 82}, {"atoms": "Si2–F3", "group": "F", "length_ang": 1.653, "bond_order": 0.55, "charge": -0.63, "hydrogen_bonds_accepted": 0, "angle_from_the_leaving_atom": 174}, {"atoms": "Si2–O5", "group": "OH", "length_ang": 1.622, "bond_order": 0.81, "charge": -0.94, "hydrogen_bonds_accepted": 0, "angle_from_the_leaving_atom": 88}, {"atoms": "Si2–H9", "group": "H", "length_ang": 1.466, "bond_order": 0.83, "charge": -0.22, "angle_from_the_leaving_atom": 77}], "other_changing_bonds": [{"atoms": "H4–H13", "length_ang": 0.94, "bond_order": 0.54}, {"atoms": "O7–H13", "length_ang": 1.342, "bond_order": 0.33}]}, "the products' complex"], "barrier_at_25_C_kJ_per_mol": {"ωB97M-V": 89.8, "PBE0-D3(BJ)": 76.6, "r²SCAN-D4": 62.8, "LC-ωPBE-D3(BJ)": 91.5, "CCSD(T)": 93.6, "ωB97M-V in C-PCM": 88.3}}, "net_reaction": {"about": "That bond's reaction with the neutral reagent, between separate molecules in the continuum with no explicit water, each at 1 mol/L but for water, which is pure. Against eight measured equilibria, ωB97M-V's net reactions are 28 kJ/mol (109%) too favourable for the four in which HF replaces a borate's OH, and 6 (47%) off on average for the rest.", "smiles": "F[SiH2]F + O >> O[SiH](F)F + [H][H]", "free_energy_at_25_C_kJ_per_mol": {"ωB97M-V": -96.4, "PBE0-D3(BJ)": -89.7, "r²SCAN-D4": -103.0, "LC-ωPBE-D3(BJ)": -92.0, "CCSD(T)": -95.5, "ωB97M-V in C-PCM": -104.1}, "energy_without_thermal_terms_by_ωB97M-V_kJ_per_mol": -83.2}, "other_saddles_or_held_points": {"about": "These are the structures' own B3LYP-D4 energies, with no thermal terms, above the reactants' complex. None is on the paths above.", "list": [{"between": ["intermediate 1", "an adduct"], "is_a_saddle": true, "energy_kJ_per_mol": -48.8, "changing_bonds_ang": ["Si–O 2.52"]}, {"between": ["intermediate 1", "an adduct"], "is_a_saddle": true, "energy_kJ_per_mol": -27.4, "changing_bonds_ang": ["O–H 1.05", "O–H 1.30", "O–H 1.49", "O–H 1.15"]}, {"between": ["the reactants' complex", "an adduct"], "is_a_saddle": false, "energy_kJ_per_mol": 1.9, "changing_bonds_ang": ["Si–O 3.37"]}]}, "starts_in_the_search": 8135, "doubts": ["Some of these results are doubtful; see the notes after them."], "series": ["Si–H, with H or F on the centre, in which what changes is the number of F groups on the centre", "SiHF₂–H with each etchant"], "structures_ang": {"the separate cluster": ["F -1.244 -0.933 -0.143", "Si 0.039 0.036 -0.063", "F 0.400 0.158 1.502", "H 1.159 -0.624 -0.744", "H -0.354 1.363 -0.552"], "the reactants' complex": ["F -1.696 -2.717 1.209", "Si -0.802 -1.463 0.704", "F 0.690 -1.843 1.180", "H -0.873 -1.475 -0.757", "O 0.615 0.917 -0.319", "O -1.860 1.396 -1.069", "O 1.153 1.376 2.210", "O 1.977 -0.820 -1.744", "H -1.278 -0.298 1.449", "H 1.007 1.722 -0.688", "H -1.999 0.875 -1.873", "H -0.906 1.189 -0.789", "H 0.299 1.485 2.652", "H 0.920 1.184 1.239", "H 1.427 -0.170 -1.190", "H 1.326 -1.359 -2.215"], "held point 1": ["F -0.794 -3.092 1.695", "Si -0.587 -2.178 0.381", "F -1.911 -1.259 0.308", "H -0.571 -3.071 -0.783", "O -0.095 -0.241 -2.328", "O -1.273 1.585 1.382", "O 2.683 0.886 0.679", "O 0.486 1.564 -0.550", "H 0.581 -1.326 0.614", "H -1.053 -0.197 -2.455", "H -1.819 0.803 1.214", "H -0.600 1.591 0.620", "H 1.827 1.169 0.205", "H 2.442 0.834 1.615", "H 0.113 0.490 -1.646", "H 0.569 2.441 -0.951"], "intermediate 1": ["F -1.421 -0.776 0.422", "Si -0.803 -0.495 2.050", "F -0.186 -0.209 3.660", "H -0.428 -1.929 2.145", "O 0.317 0.592 1.385", "O 0.035 -2.059 -1.518", "O 0.183 1.951 -0.954", "O 1.167 0.176 -2.792", "H -2.139 0.011 2.455", "H 0.884 1.015 2.047", "H 0.470 -1.316 -1.992", "H -0.483 -1.620 -0.813", "H -0.750 2.135 -1.137", "H 0.185 1.459 -0.093", "H 2.133 0.211 -2.717", "H 0.838 0.854 -2.147"], "saddle 1": ["F 0.350 -1.994 0.824", "Si 0.660 -0.914 1.983", "F 0.239 -1.763 3.305", "H 1.570 0.344 -0.190", "O -0.374 0.319 2.015", "O -0.180 2.015 0.029", "O -1.784 0.826 -1.976", "O 0.425 -0.787 -2.031", "H 2.091 -0.691 2.143", "H -0.376 1.015 1.287", "H 0.620 1.409 -0.162", "H -0.838 1.731 -0.646", "H -1.047 0.165 -2.038", "H -2.523 0.340 -1.581", "H 0.927 -0.338 -1.262", "H 0.240 -1.679 -1.700"], "intermediate 2": ["F -2.172 0.423 0.510", "Si -1.718 -0.682 1.597", "F -3.081 -1.459 1.952", "H 1.488 1.221 1.003", "O 1.575 -1.051 0.096", "O 0.071 1.918 -0.905", "O 0.783 -0.218 -2.468", "O -0.714 -1.752 0.970", "H -1.276 0.033 2.792", "H 1.418 -0.885 -0.862", "H -0.834 1.720 -0.614", "H 0.644 1.662 -0.103", "H 1.481 0.061 -3.080", "H 0.509 0.610 -1.994", "H 0.223 -1.495 0.615", "H 1.604 -0.104 0.491"], "held point 2": ["F -1.440 1.037 -1.383", "Si -2.149 0.310 -0.127", "F -3.541 1.107 0.021", "H 2.272 -0.291 -0.166", "O -1.345 0.554 1.228", "O 1.020 -0.160 1.891", "O 1.471 1.866 -1.217", "O 0.386 -1.660 -1.150", "H -2.468 -1.063 -0.501", "H -0.402 0.230 1.463", "H 1.030 -1.057 2.261", "H 1.585 -0.223 1.030", "H 0.524 1.709 -1.356", "H 1.795 1.014 -0.802", "H 0.116 -2.243 -0.426", "H 1.145 -1.130 -0.766"], "the products' complex": ["F 1.654 -0.659 1.624", "Si 0.097 -0.777 0.835", "F -1.425 -0.895 0.054", "H -1.362 0.935 3.480", "O -0.067 0.904 0.855", "O -0.619 1.955 -1.702", "O 0.819 -1.490 -0.519", "O 0.047 -0.495 -2.960", "H -0.392 -1.609 1.957", "H 0.691 1.355 1.256", "H -0.457 1.659 -0.780", "H -0.401 1.159 -2.234", "H 1.780 -1.576 -0.439", "H -1.559 0.884 4.213", "H 0.361 -0.901 -2.115", "H 0.834 -0.449 -3.523"], "saddle 2": ["F -1.533 -1.539 -0.242", "Si -2.003 -0.017 0.111", "F -3.336 -0.451 0.987", "H -0.506 0.440 -1.125", "O -1.190 0.729 1.300", "O 1.264 -2.555 -0.005", "O 1.697 -0.025 -0.756", "O 1.297 1.682 1.166", "H -2.686 0.694 -0.972", "H -0.273 1.110 1.192", "H 1.496 -1.634 -0.316", "H 0.294 -2.541 0.015", "H 0.402 0.231 -0.999", "H 2.160 0.192 -1.579", "H 1.591 1.097 0.398", "H 1.326 2.589 0.825"]}, "notes_on_the_results": {"doubts": ["Another path's highest level is nearly as low, and its barrier differs by over 10 kJ/mol. Which of the two is taken is uncertain."]}, "run_times": ["search by a learned potential (OrbMol-v2) plus a model of solvation, 2 runs (11 to 16 atoms): 298 to 789 s each on 16 vCPUs (AMD EPYC, Intel Xeon).", "convergence of saddles, with the descents to their ends, by B3LYP-D4 in C-PCM water, in PySCF, 8 runs (16 atoms): 202 to 1,320 s each on 4 vCPUs (AMD EPYC).", "relaxation of the lowest candidates by B3LYP-D4 in C-PCM water, in PySCF, 9 runs (2 to 16 atoms): 12 to 284 s each on 4 vCPUs (AMD EPYC, Intel Xeon).", "vibrations by B3LYP-D4 in C-PCM water, in PySCF, 8 runs (16 atoms): 133 to 210 s each on 16 vCPUs (AMD EPYC, Intel Xeon).", "search by a learned potential (OrbMol-v2) plus a model of solvation, 4 runs (2 to 6 atoms): 10 to 119 s each on 4 vCPUs (AMD EPYC).", "vibrations by B3LYP-D4 in C-PCM water, in PySCF, 5 runs (2 to 11 atoms): 4 to 101 s each on 4 vCPUs (AMD EPYC).", "def2-TZVPD single points in PySCF, in four functionals in SMD water, and in ωB97M-V also in C-PCM and a vacuum, 13 runs (2 to 16 atoms): 5 to 266 s each on 4 vCPUs (AMD EPYC, Intel Xeon)."]}